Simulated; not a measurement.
{"formula": "BaTm2ZnO5", "space_group": "Pnma", "property": "relaxed structure and ground state", "method": {"name": "BLYP", "program": "our DFT code", "in_general": "The crystal is relaxed with density functional theory in our DFT code, a plane-wave PAW code, using BLYP, a GGA functional, with spin. DFT starts from a learned potential's guess (PET-MAD or PET-OMat) where that lies near the starting structure, and from the starting structure too where the guess goes far. A few collinear magnetic orders are tried wherever a moment survives, and the relaxation keeps the starting symmetry unless such an order lowers it. All this is at 0 K, for perfectly ordered crystals, without zero-point energy, spin–orbit coupling, a Hubbard U or long-range dispersion forces.", "caveats": ["Holding 4f in the core can leave false steps in formation energy against La and Lu, which keep it in the valence. We haven't measured them in BLYP. A frozen 4f shell overstates the lanthanides' contraction. In our r²SCAN tests against measured cells, insulators' volumes were typically 2% too large with Pr or Nd and 1 to 2% too small with Dy to Tm, against 0.5% too large with Y, La or Lu.", "Our PAW files hold the 4f electrons of Tm in the core, as those of a trivalent ion, so its 4f moments and levels are left out unless a method treats that shell by name."]}, "notes": ["Tm is calculated as trivalent, with its 4f electrons held in the core, so their moment and levels are left out. Its PAW file is pslibrary's, regenerated by Quantum ESPRESSO 7.5's atomic code with an added f projector that was set by agreement with VASP.", "Holding 4f in the core can leave false steps in formation energy against La and Lu, which keep it in the valence. We haven't measured them in BLYP. A frozen 4f shell overstates the lanthanides' contraction. In our r²SCAN tests against measured cells, insulators' volumes were typically 2% too large with Pr or Nd and 1 to 2% too small with Dy to Tm, against 0.5% too large with Y, La or Lu."], "structure": {"cell": {"a": 12.413, "b": 5.751, "c": 7.152}, "sites": [["Ba", "4c", 0.1032, 0.25, 0.0783], ["Tm", "4c", 0.2082, 0.25, 0.6173], ["Tm", "4c", 0.4259, 0.25, 0.8989], ["Zn", "4c", 0.3515, 0.25, 0.3083], ["O", "4c", 0.3995, 0.25, 0.577], ["O", "8d", 0.0671, 0.4996, 0.6588], ["O", "8d", 0.2246, 0.5008, 0.3586]], "relaxed_in": "BLYP", "starting_structure": "a measured one from the Crystallography Open Database", "before_relaxation": {"space_group": "Pnma", "cell": {"a": 12.254, "b": 5.678, "c": 7.019}, "sites": [["Ba", "4c", 0.1001, 0.25, 0.0765], ["Tm", "4c", 0.2065, 0.25, 0.6208], ["Tm", "4c", 0.4278, 0.25, 0.8963], ["Zn", "4c", 0.3445, 0.25, 0.3092], ["O", "4c", 0.4029, 0.25, 0.61], ["O", "8d", 0.0769, 0.526, 0.672], ["O", "8d", 0.231, 0.501, 0.367]]}}, "values": {"volume_Å3_per_atom": 14.18, "density_g_per_cm3": 8.07, "formation_energy_eV_per_atom": -3.002, "band_gap_eV": 3.16, "least_direct_gap_eV": 3.16, "magnetic_order_without_4f_moments": "none"}, "measured": ["Measured at an unlisted temperature: a = 12.254 Å, b = 5.678 Å and c = 7.019 Å (Kaduk et al., Journal of Research of the National Institute of Standards and Technology, 1999; COD 1521353). The relaxed volume is 4.5% larger. In the measured cell, the relaxed fractional coordinates put every atom within 0.24 Å of its measured place. One Tm atom's nearest neighbours in the measured crystal include O at 2.03 Å, and in the relaxed one those two lie 2.33 Å apart."], "notes_on_the_results": {"notes": ["Relaxed BaTm₂ZnO₅: space group Pnma, 36 atoms in the primitive cell, 14.18 Å³ per atom, 8.07 g/cm³", "Neighbours: Ba has 11 O at 2.76 to 3.36 Å and 1 Zn at 3.23 Å. Tm1 and Tm2 have 7 O at 2.28 to 2.39 Å and 1 Zn at 2.84 to 3.07 Å. Zn has 5 O (1 at 2.01, 2 at 2.06 and 2 at 2.17 Å) and 2 Tm at 2.84 and 3.07 Å [ZnO₅ square pyramid]. O1 has 1 Zn at 2.01 Å, 2 Tm at 2.33 and 2.39 Å and 3 Ba (1 at 2.76 and 2 at 2.88 Å). O2 and O3 have 1 Zn at 2.06 to 2.17 Å, 3 Tm at 2.28 to 2.39 Å and 2 Ba at 2.89 to 3.36 Å. The shortest Tm–Tm distance is 3.37 Å and Ba–Tm 3.55 Å.", "DFT ends in this structure both from the starting structure and from a learned potential's guess.", "Formation energy: −3.002 eV per atom, from bcc Ba (space group Im-3m), hcp Tm (space group P6_3/mmc), hcp Zn (space group P6_3/mmc) and O₂ molecules.", "Magnetism: no moments survive from a start with parallel spins. Tm's 4f moment is left out, since its 4f electrons are held in the core.", "Band gap (BLYP): 3.16 eV, direct, at Γ."]}, "run_times": {"this_calculation": ["The learned potential PET-OMat, first guess at the structure, which DFT may not use (36 atoms): 8 s on 4 vCPUs (Intel Xeon).", "Our DFT code, BLYP single point, 3 runs (36 atoms): from 67 s (80 k-points) to 96 s (24 k-points, spin-polarised) on 4 vCPUs (Intel Xeon), summing to 4.3 min.", "Our DFT code, BLYP relaxation, 2 runs (36 atoms): 40 s (18 k-points, 7 steps) and 89 s (24 k-points, 9 steps) on 16 vCPUs (Intel Xeon).", "Our DFT code, BLYP single point with band energies (36 atoms, 16 k-points, bands at 58 k-points): 32 s on 16 vCPUs (AMD EPYC).", "Our DFT code, BLYP single point with band energies, 2 runs (36 atoms, 16 k-points): 38 s (bands at 12 k-points) and 45 s (bands at 15 k-points) on 4 vCPUs (Intel Xeon).", "Together these used 66 vCPU-minutes."]}}